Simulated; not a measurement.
{"formula": "PuAsOSe2", "space_group": "Pccm", "property": "band gap", "method": {"name": "HSE06, without phonons or spin–orbit coupling", "program": "dft", "known_error": "In our tests HSE06 left no gap in two magnets that are measured to have one of about 1 eV or more."}, "notes": ["The calculation keeps the crystal's symmetry, so it could miss a gap that needs orbitals or charges to order, or atoms to pair.", "The remaining notes are on the crystal's structure and ground state.", "A partly filled 5f shell has several states in r²SCAN, and a calculation can end in one that is up to 0.1 eV per atom above the lowest, with another gap and another ranking of the magnetic orders. An order of the 5f electrons can distort a crystal far more here than it really does: in our tests it strained a cubic one by 3.5%.", "r²SCAN puts the filled 5f levels of plutonium too high and the empty ones too low, which can close a gap, and then makes its magnetic order unreliable.", "r²SCAN can give a metal moments that are too large, or that the real one lacks, and can choose the wrong order."], "caution": "The crystal's structure or ground state is in some doubt; see the notes after the results.", "values": {"band_gap_eV": 0.0}, "structure": {"cell": {"a": 5.631, "b": 13.526, "c": 5.608}, "sites": [["Pu", "4q", 0.2491, 0.0917, 0], ["As", "4q", 0.2936, 0.6283, 0], ["O", "2e", 0, 0, 0.25], ["O", "2f", 0.5, 0, 0.25], ["Se", "4q", 0.2522, 0.8075, 0], ["Se", "4q", 0.2843, 0.381, 0]], "relaxed_in": "r²SCAN", "starting_structure": "a calculated one from the Alexandria database"}, "ground_state": {"method": "r²SCAN", "program": "dft", "energy_above_hull_meV_per_atom": 38, "band_gap_eV": 0.0, "band_gap_with_spin_orbit_eV": 0.0, "magnetic_order": "ferromagnetic", "kind_of_order_is_decided_in_this_method": false}, "notes_on_the_results": {"notes": ["Neither spin has a gap at the Fermi level in HSE06.", "The remaining notes are on the crystal's structure and ground state.", "The crystal's relaxation began in space group P4/nmm with 10 atoms in the primitive cell, and didn't keep that symmetry.", "The ground state's moments on plutonium are the spins alone, without the orbital moments that spin–orbit coupling brings. The real moments on plutonium, and their order, may be quite different, or they may vanish.", "The magnetic order is undecided, since an order that lay near or below parallel spins in rougher runs has no final run on this structure."]}, "run_times": {"this_property": ["HSE06 single point with band energies, 2 runs (20 atoms, 36 k-points, bands at 11 k-points, spin-polarised): 53 min to 1.9 h each on 32 vCPUs (Intel Xeon).", "PBEsol+U single point, 4 runs (20 atoms, 8 k-points, spin-polarised): 51 s to 10 min each on 4 vCPUs (Intel Xeon), summing to 15 min.", "PBEsol+U search for the lowest filling of the orbitals (20 atoms, 8 k-points, spin-polarised, light settings): 24 min on 4 vCPUs (Intel Xeon).", "Together these used 91 vCPU-hours."]}}